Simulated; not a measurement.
{"material": "amorphous La₅₄Hf₂₄Al₂₂ oxynitride with 48% N", "nominal_atomic_percent": {"Al": 9.54, "Hf": 10.41, "La": 23.41, "N": 27.19, "O": 29.45}, "how_its_cells_were_made": "The learned potential PET-MAD-S 1.6 cooled 6 melts of about 99 atoms (starting temperature 4300 to 4500 K) at 95 to 99 K/ps, with its pressure corrected to DFT's, to 45% of their starting temperature, and then to 300 K in a few ps. VASP, in r²SCAN+rVV10 without spin, then relaxed each glass's atoms and volume at 0 K. Springs kept the hot anions from pairing. So fast a quench leaves more disorder than a real glass has, and the composition may really crystallise or unmix.", "cell": "Number 5 of 6. One cell's values scatter about the glass's.", "atoms_in_the_cell": {"Al": 9, "Hf": 12, "La": 23, "N": 28, "O": 30}, "structure": {"method": "A learned potential's quench, last relaxed in r²SCAN+rVV10 by our DFT code.", "cubic_cell_side_angstrom": 11.725, "positions_angstrom": {"Al": [[3.03, 6.47, 10.3], [4.47, 9.38, 10.17], [9.96, 5.52, 5.43], [3.4, 0.36, 9.45], [5.86, 2.54, 9.58], [11.17, 0.18, 9.48], [7.47, 10.26, 5.04], [11.49, 7.01, 3.17], [7.44, 2.31, 11.66]], "Hf": [[11.01, 10.81, 4.47], [6.64, 1.17, 5.65], [9.51, 4.68, 1.95], [4.69, 10.73, 6.94], [2.09, 11.55, 2.34], [10.12, 5.96, 8.44], [4.49, 5.38, 8.06], [9.12, 11.63, 6.87], [1.56, 9.95, 11.24], [0.08, 5.95, 0.17], [10.59, 8.3, 5.95], [2.44, 7.58, 1.39]], "La": [[5.07, 9.69, 3.0], [4.84, 5.31, 0.77], [1.84, 4.11, 2.49], [9.6, 2.58, 8.72], [7.05, 11.18, 9.87], [11.18, 1.63, 1.06], [10.58, 2.71, 5.1], [7.32, 4.39, 6.49], [6.69, 3.32, 2.78], [7.04, 5.36, 10.03], [10.65, 9.32, 1.43], [2.0, 8.76, 4.59], [7.21, 8.09, 0.35], [8.02, 7.28, 3.67], [8.03, 11.41, 1.93], [7.17, 8.26, 7.33], [4.23, 1.57, 0.51], [1.4, 5.33, 6.37], [1.4, 3.33, 9.37], [3.78, 2.96, 5.42], [10.16, 9.04, 9.71], [1.42, 0.64, 6.61], [1.62, 8.87, 8.0]], "N": [[4.85, 6.13, 10.15], [6.14, 3.06, 4.93], [11.1, 7.7, 7.9], [8.84, 6.83, 6.02], [9.19, 4.56, 3.99], [5.62, 3.77, 8.3], [5.9, 3.34, 11.34], [0.41, 10.38, 9.72], [8.4, 1.93, 6.64], [5.39, 9.57, 8.59], [2.93, 11.19, 7.93], [9.25, 9.89, 5.57], [0.65, 8.14, 0.18], [8.65, 2.83, 1.23], [1.56, 6.67, 2.9], [6.97, 0.0, 3.99], [0.44, 9.73, 6.12], [11.46, 4.16, 1.37], [7.46, 9.12, 2.31], [10.79, 0.59, 5.81], [9.49, 11.27, 8.82], [10.65, 4.49, 6.85], [0.7, 11.09, 0.93], [6.99, 11.03, 6.75], [11.16, 5.3, 10.07], [10.25, 6.69, 1.72], [11.09, 8.77, 3.67], [2.31, 5.75, 0.16]], "O": [[3.8, 5.03, 6.17], [10.68, 1.4, 10.67], [6.14, 6.3, 7.46], [2.28, 7.42, 6.38], [7.31, 5.62, 1.75], [1.26, 3.49, 4.65], [0.13, 1.44, 8.41], [8.53, 7.24, 9.38], [5.11, 0.94, 9.53], [3.43, 10.83, 10.75], [8.71, 9.82, 11.49], [8.49, 4.59, 8.56], [1.28, 11.45, 4.13], [6.61, 8.71, 4.95], [3.01, 8.3, 10.36], [2.69, 1.74, 10.34], [4.68, 0.95, 6.2], [5.76, 9.58, 11.35], [2.2, 2.96, 7.32], [4.31, 3.53, 2.25], [4.5, 7.48, 1.69], [10.25, 11.64, 2.73], [2.47, 5.64, 8.8], [4.03, 9.88, 5.26], [2.65, 9.47, 2.24], [6.68, 0.76, 0.4], [11.37, 6.47, 4.9], [1.88, 1.78, 1.8], [4.12, 0.01, 2.2], [7.62, 1.98, 9.88]]}}, "density": {"method": "The volume that VASP's r²SCAN+rVV10 gave after the learned potential's quench.", "known_error": "It was 4% from the measured density (root mean square) in 45 oxide glasses and dense films.", "g_per_cm3": 6.65}, "thermal_conductivity": {"method": "Calculated by the harmonic theory of Allen and Feldman, in r²SCAN+rVV10 without spin, by our plane-wave PAW DFT code. That relaxed the cell's atoms again at its volume, to 0.003 eV/Å, and found its force constants by perturbation theory, at 500 eV and Γ. They were interpolated to 4×4×4 wavevectors, with the long-ranged forces of the Born charges. A mode's diffusivity sums its couplings to the others by the heat flux, and we gave that sum's delta function a Gaussian's standard deviation of 0.94 meV, which is four spacings of the lower half of the modes. The modes have Bose–Einstein statistics, and the structure is frozen at every temperature. Anharmonicity, the long free paths of sound waves, any electrons' heat and a film's interfaces are left out.", "known_error": "It usually reads low, and it failed its check on films. For about 55 bulk oxide glasses at room temperature, it gave a median 0.8 of the measured value, and 0.65 to 1.1 for eight in ten. About a quarter of those were measured as diffusivities, which we multiplied by our own heat capacities. For 19 oxide and nitride films the median was 0.8 too, but that range was 0.5 to 1.6, and it predicted the changes between one laboratory's films no better than assuming none. In–Zn and In–Ga–Zn oxides read 0.45 to 0.75, and no oxide of Hf or Zr could be checked. Other temperatures are nearly unchecked, and the cold values can be much lower still, as Si₃N₄'s was at 100 K.", "at_300_k_w_per_m_k": 0.673, "along_x_y_and_z_at_300_k_w_per_m_k": [0.661, 0.703, 0.655], "by_temperature_w_per_m_k": {"100 K": 0.361, "150 K": 0.48, "200 K": 0.567, "250 K": 0.629, "300 K": 0.673, "400 K": 0.727, "500 K": 0.757, "600 K": 0.775}}, "dielectric_response": {"method": "Perturbation theory in r²SCAN+rVV10 by our DFT code, on a shifted 2×2×2 mesh, with the ions' part from the harmonic modes at Γ. One soft mode can dominate that part in a cell.", "known_error": "These weren't themselves checked against measurements. In 356 oxide cells both constants were a median 2% above those of a method in VASP, whose static constant erred by about 25% against measured oxides. That one was 1.6 to 1.8 times too high for five of nine films with much La or Zr, and only 0.4 to 0.6 of the four highest measured constants, those of Nb₂O₅, SrTa₂O₆, LaLuO₃ and a bismuth borate.", "electronic_dielectric_constant": 5.32, "static_dielectric_constant": 24.0, "mean_born_charges_e": {"Al": 2.6, "Hf": 4.23, "La": 4.1, "N": -3.19, "O": -2.64}}, "run_times": ["r²SCAN+rVV10 relaxation, perturbation theory with a field and Allen–Feldman sums in our DFT code (102 atoms): 843 s on 16 vCPUs (AMD EPYC)."]}